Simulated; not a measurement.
{"formula": "SrSnSi3O9", "space_group": "P-6c2", "property": "Seebeck coefficient against doping and temperature", "of": {"carriers": "electrons"}, "method": {"name": "Boltzmann equation at a constant relaxation time, on r²SCAN's bands with spin–orbit coupling", "program": "The DFT code and BoltzTraP2 26.3.1", "known_error": "In our only tests with gaps over 1 eV in r²SCAN, on three oxides and TiCoSb, whose gaps reach 2.2 eV, it fell short of all 14 measured coefficients, typically by a third. Our checks add no k-points between the lines that a note describes, so a value can occasionally be off by several times what they show, above all where many bands cross near an edge, as in a supercell."}, "notes": ["Each mass is that of one parabolic band with as many electrons and the same conductivity or Seebeck coefficient.", "The values without an axis are for grains of all orientations side by side.", "While one sign of carrier conducts, the coefficient depends on how the relaxation time changes with energy, and not on its length. The second set of values has scattering in proportion to the density of states, which in doped crystals missed measurements by more, nearly always falling short, and sometimes had the wrong sign.", "The highest power factor is sought among the dopings of 10¹⁷ to 10²¹ per cm³ that give the coefficient the carriers' own sign, and leave the Fermi level within 0.5 eV of the gap.", "Doping only moves the Fermi level in the static crystal's bands, which is crude at 10²¹ per cm³. Phonon drag and polarons are left out, and whether the crystal can be so doped or so heated isn't calculated.", "The remaining notes are on the crystal's structure and ground state.", "The gap in r²SCAN is typically 20 to 30% too narrow, by our tests."], "caution": "Some of these results are doubtful; see the notes after them.", "structure": {"cell": {"a": 6.614, "c": 9.902}, "sites": [["Sr", "2a", 0, 0, 0], ["Sn", "2c", "1/3", "2/3", 0], ["Si", "6k", 0.4379, 0.0497, 0.25], ["O", "6k", 0.4157, 0.2852, 0.25], ["O", "12l", 0.0873, 0.3969, 0.1135]], "relaxed_in": "r²SCAN", "starting_structure": "a guess, made by putting other elements into another crystal's structure, and relaxing or resizing it with learned potentials"}, "values": {"net_doping_per_cm3": [1e+18, 1e+19, 1e+20, 1e+21], "seebeck_coefficient_microvolt_per_K": {"300 K": [-406, -215, -69, null], "600 K": [-496, -300, -126, null], "900 K": [-550, -353, -169, null]}, "seebeck_coefficient_with_scattering_by_density_of_states_microvolt_per_K": {"300 K": [-360, -173, -44, null], "600 K": [-448, -254, -88, null], "900 K": [-499, -303, -123, null]}, "seebeck_coefficient_by_axis_microvolt_per_K": {"a": {"300 K": [-405, -214, -69, null], "600 K": [-495, -299, -125, null], "900 K": [-548, -351, -167, null]}, "c": {"300 K": [-406, -215, -70, null], "600 K": [-498, -302, -128, null], "900 K": [-553, -356, -172, null]}}, "conductivity_over_relaxation_time_1e18_per_ohm_m_s": {"300 K": [0.055, 0.55, 5.2, null], "600 K": [0.053, 0.53, 5.1, null], "900 K": [0.051, 0.51, 5.0, null]}, "conductivity_over_relaxation_time_by_axis_1e18_per_ohm_m_s": {"a": {"300 K": [0.052, 0.52, 4.9, null], "600 K": [0.051, 0.5, 4.8, null], "900 K": [0.049, 0.48, 4.7, null]}, "c": {"300 K": [0.06, 0.59, 5.7, null], "600 K": [0.058, 0.58, 5.6, null], "900 K": [0.057, 0.57, 5.5, null]}}, "fermi_level_above_the_conduction_band_bottom_eV": {"300 K": [-0.06, 0.01, 0.15, null], "600 K": [-0.17, -0.04, 0.13, null], "900 K": [-0.3, -0.12, 0.1, null]}, "conductivity_mass_in_electron_masses": {"300 K": [0.51, 0.52, 0.54, null], "600 K": [0.53, 0.53, 0.55, null], "900 K": [0.55, 0.55, 0.57, null]}, "seebeck_mass_in_electron_masses": {"300 K": [0.5, 0.51, 0.51, null], "600 K": [0.51, 0.51, 0.52, null], "900 K": [0.52, 0.52, 0.52, null]}, "highest_power_factor_over_relaxation_time_1e10_W_per_m_K2_s": {"300 K": 2.9, "600 K": 8.1, "900 K": 15}, "doping_at_that_power_factor_per_cm3": {"300 K": 3e+19, "600 K": 9e+19, "900 K": 2e+20}, "seebeck_coefficient_at_that_power_factor_microvolt_per_K": {"300 K": -132, "600 K": -136, "900 K": -135}, "gap_of_these_bands_eV": 4.57}, "ground_state": {"method": "r²SCAN", "program": "dft", "energy_above_hull_meV_per_atom": 0, "magnetic_order": "none"}, "notes_on_the_results": {"notes": ["The bands have a gap of 4.57 eV, against a gap of 4.57 eV without spin–orbit coupling.", "Within 0.3 eV of their bottom, the conduction bands have minima at Γ (one valley).", "The sums count the calculated bands' states within 1.2 eV of the band edges, with BoltzTraP2's limit on the Fermi function's argument (fd._FD_XMAX) set to 60. For the second set, our script finds the mean squared velocity at each energy in bins of 0.005 meV, on up to eight randomly shifted k-meshes.", "BoltzTraP2 interpolated the bands from 180 k-points that symmetry leaves distinct, and misses further points near the edges by about 1 meV. The crystal's lattice planes lie up to 9.9 Å apart, so each k-point near a band edge was put on a line of 16 across the zone, at right angles to those planes. As a check, the sums were repeated with lines of half as many, and with a Fourier series that is smoother from one line to the next, each time with other random shifts. That changes the given tables of Seebeck coefficients and conductivities by 2% or less, with a coefficient's size taken as at least 86 μV/K and at most 500.", "A null Seebeck coefficient at one doping is where the Fermi level would lie over 0.5 eV beyond the gap, which wasn't calculated."]}, "run_times": {"this_property": ["r²SCAN+SOC single point with band energies, 3 runs (28 atoms, 48 k-points): from 15 s (bands at 3 k-points) to 2.4 min (bands at 93 k-points) on 16 vCPUs (AMD EPYC), summing to 3.2 min.", "r²SCAN+SOC single point with band energies (28 atoms, 48 k-points, bands at 109 k-points): 2.7 min on 16 vCPUs (Intel Xeon).", "BoltzTraP2, band interpolation and Boltzmann transport, 3 runs (28 atoms, 30 bands): from 33 s to 48 s (both of those: 180 irreducible k-points) on 4 vCPUs (Intel Xeon), summing to 1.9 min.", "BoltzTraP2, band interpolation and search for valleys (28 atoms, 30 bands, 77 irreducible k-points): 3 s on 4 vCPUs (AMD EPYC).", "Together these used 1.7 vCPU-hours."]}}